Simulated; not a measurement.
{"material": "P-3m1 ZrTe₂(0001) on Cmcm BaPd(010)", "family": "joints between two conductors", "design": {"substrate": "BaPd", "film": "ZrTe2", "fit": 1}, "method": "One abrupt interface between two stoichiometric slabs in vacuum, at 0 K, with the film strained to the substrate. Indices are on the axes of each space group's standard setting. Each crystal was relaxed beforehand in r²SCAN+rVV10 in VASP. The learned potential PET-MAD ranked its faces and endings, and with D3 chose the arrangement, and but for magnetic metals and some other magnets set the film's thinning and inner displacements and each slab's far face, which DFT holds as they are. r²SCAN+rVV10 in our DFT code (PAW, 480 eV, dipole correction) relaxed up to 6 Å on each side of the interface, and the same atoms of each slab alone, for up to three pairs of endings. The values are those of the pair with the highest work of separation less the cost of its two cuts, which is the potential's less what the bare slabs gain in DFT.", "check_against_measurements": {"summary": "The works were compared with published values for 30 pairs. The 6 pairs of solid elements, whose values rest on estimated surface energies, were 0.27 J/m² off (root mean square), but the 24 of a metal on a carbide, nitride or boride, mostly measured as liquid drops and then raised by 28% (the median by which the solid metals' calculated surface energies exceed their liquids' measured surface tensions), were 1.3 J/m² too high on average, and their differences hardly beat predicting none (1.15 against 1.26 J/m²). The work functions of 41 faces, nearly all of elements, were 0.31 eV off, and 0.11 eV too low on average. Works between other compounds, and the distance, are unchecked. About a fifth of the library was added after this comparison: most of its magnets, ordered alloys and semimetals, every crystal of over 24 atoms, and those with Pr, Nd or a noble gas.", "properties": {"work of separation": {"bar": "missed, with an error in a change of 1.18 J/m², against a bar of 0.45 and 1.44 for predicting no change", "least_change_taken_as_resolved": "1.45 J/m²"}, "contact potential": {"bar": "missed, with an error in a change of 0.41 eV, against a bar of 0.30 and 0.82 for predicting no change", "least_change_taken_as_resolved": "0.45 eV"}}}, "warnings": ["Nothing tests how far the two crystals would react in time, or whether this interface could be grown. Other faces, endings or oxygen contents can give very different values."], "caution": "Some of these results are doubtful; see the notes after them.", "substrate": {"formula": "BaPd", "space_group": "Cmcm", "lattice_lengths_A": [4.395, 11.812, 4.611], "face": "(010)", "cells_in_the_ending": 1, "outer_planes_before_relaxing": "Ba, Pd at 0.8 Å, Pd at 2.5 Å", "on_the_relaxed_bare_face": "each element's outermost atom lies at a depth of 0.0 Å for Ba and 1.0 Å for Pd", "bare_work_function_eV": 2.14}, "film": {"formula": "ZrTe2", "space_group": "P-3m1", "lattice_lengths_A": [3.989, 3.989, 6.779], "face": "(0001)", "cells_in_the_ending": 1, "outer_planes_before_relaxing": "Te, Zr at 1.8 Å", "on_the_relaxed_bare_face": "each element's outermost atom lies at a depth of 0.0 Å for Te and 1.8 Å for Zr", "note": "The lattice lengths are the unstrained crystal's, and the bare levels the strained film's.", "bare_work_function_eV": 4.99}, "fit": "12 cells of ZrTe₂(0001) on 8 of BaPd(010), with [5-1-40] along [10-2], in 162.1 Å² and 136 atoms; the film is strained by +1.5% and −3.4% in the plane and +0.9% along its normal", "values": {"work_of_separation_J_per_m2": 0.97, "shortest_distance_across_A": 3.28, "contact_potential_eV": 2.86}, "standard_errors": {}, "definitions": {"work_of_separation_J_per_m2": "The energy to part the interface into two relaxed slabs, with the film still strained.", "shortest_distance_across_A": "The shortest distance between an atom of the substrate and one of the film.", "contact_potential_eV": "The film's work function less the substrate's, on the bare faces that join."}, "search": ["the learned potential PET-MAD, with D3's dispersion, relaxed 32 placings, and has a work of separation of 1.14 J/m² for this one", "BaPd ends, before relaxing and in one cell of its face, in Ba, Pd at 0.8 Å, Pd at 2.5 Å", "ZrTe₂ ends, before relaxing and in one cell of its face, in Te, Zr at 1.8 Å"], "other_endings": [], "bonding": "shortest distance across 3.28 Å (Te–Ba, the film's atom first); contacts within 1.17 times their covalent radii and 0.7 Å of both atoms' shortest: Te–Ba 12.3 per nm² at 3.28–4.03 Å", "structure": {"cell_A": [[4.395, 9.222, 0.0], [-13.184, 9.222, 0.0], [0.0, 0.0, 35.84]], "symbols": "Ba Pd Pd Ba Ba Pd Pd Ba Ba Pd Pd Ba Ba Pd Pd Ba Ba Pd Pd Ba Ba Pd Pd Ba Ba Pd Pd Ba Ba Pd Pd Ba Ba Pd Pd Ba Ba Pd Pd Ba Ba Pd Pd Ba Ba Pd Pd Ba Ba Pd Pd Ba Ba Pd Pd Ba Ba Pd Pd Ba Ba Pd Pd Ba Te Zr Te Te Zr Te Te Zr Te Te Zr Te Te Zr Te Te Zr Te Te Zr Te Te Zr Te Te Zr Te Te Zr Te Te Zr Te Te Zr Te Te Zr Te Te Zr Te Te Zr Te Te Zr Te Te Zr Te Te Zr Te Te Zr Te Te Zr Te Te Zr Te Te Zr Te Te Zr Te Te Zr Te", "substrate_atoms": 64, "positions_from_the_learned_potential_A": [[-6.59, 10.38, 6.71], [-8.79, 12.69, 7.69], [-8.79, 10.38, 9.19], [-6.59, 12.68, 10.03], [-8.79, 10.32, 12.58], [-6.62, 12.6, 13.39], [-6.66, 10.3, 14.8], [-4.47, 12.41, 16.05], [-6.59, 14.99, 6.71], [-8.79, 17.3, 7.69], [-8.79, 14.99, 9.19], [-10.99, 8.07, 10.03], [-8.8, 14.97, 12.53], [-11.03, 8.05, 13.35], [-6.65, 14.93, 14.73], [-8.98, 7.86, 15.95], [-2.2, 5.77, 6.71], [-4.4, 8.08, 7.69], [-4.39, 5.77, 9.19], [-2.2, 8.07, 10.03], [-4.4, 5.8, 12.61], [-2.18, 8.12, 13.38], [-2.13, 5.84, 14.78], [0.17, 8.22, 15.91], [-2.2, 10.38, 6.71], [-4.4, 12.69, 7.69], [-4.39, 10.38, 9.19], [-2.2, 12.68, 10.03], [-4.4, 10.34, 12.61], [-2.19, 12.68, 13.42], [-2.16, 10.4, 14.81], [-4.25, 3.69, 16.03], [-6.59, 5.77, 6.71], [-8.79, 8.08, 7.69], [-4.39, 14.99, 9.19], [-6.59, 8.07, 10.03], [-4.38, 14.91, 12.61], [-6.61, 8.0, 13.44], [-6.61, 5.72, 14.85], [-4.34, 8.06, 16.08], [-10.99, 10.38, 6.71], [-0.0, 3.47, 7.69], [0.0, 1.16, 9.19], [-10.99, 12.68, 10.03], [0.02, 1.17, 12.53], [-10.99, 12.68, 13.34], [-11.0, 10.35, 14.82], [-8.94, 12.69, 15.92], [2.2, 5.77, 6.71], [-0.0, 8.08, 7.69], [0.0, 5.77, 9.19], [2.19, 8.07, 10.03], [0.01, 5.8, 12.55], [2.22, 8.09, 13.32], [2.2, 5.81, 14.8], [-8.82, 17.33, 15.95], [2.2, 10.38, 6.71], [-4.4, 3.47, 7.69], [0.0, 10.38, 9.19], [-2.2, 3.46, 10.03], [-0.01, 10.44, 12.58], [-2.16, 3.54, 13.35], [2.24, 10.45, 14.7], [0.12, 3.47, 15.94], [-1.91, 9.79, 29.13], [0.38, 9.52, 27.34], [-0.63, 11.57, 25.55], [-1.96, 9.7, 22.37], [0.26, 9.41, 20.5], [-0.91, 11.46, 18.82], [-5.94, 4.41, 29.13], [-3.65, 4.14, 27.34], [-4.65, 6.19, 25.55], [-6.0, 4.36, 22.47], [-3.81, 4.03, 20.62], [-4.86, 6.1, 18.86], [-5.57, 8.25, 29.13], [-3.28, 7.98, 27.34], [-4.29, 10.03, 25.55], [-5.66, 8.25, 22.52], [-3.46, 7.91, 20.69], [-4.42, 10.05, 18.9], [-5.21, 12.1, 29.13], [-2.92, 11.82, 27.34], [-3.92, 13.88, 25.55], [-5.33, 12.17, 22.48], [-3.06, 11.81, 20.74], [-3.96, 13.96, 18.94], [-9.23, 6.72, 29.13], [-6.94, 6.44, 27.34], [-7.95, 8.5, 25.55], [-9.44, 6.83, 22.37], [-7.05, 6.44, 20.8], [-7.86, 8.51, 18.94], [-8.87, 10.56, 29.13], [-6.58, 10.29, 27.34], [-7.58, 12.34, 25.55], [-9.12, 10.64, 22.25], [-6.67, 10.32, 20.79], [-7.47, 12.25, 18.82], [-8.5, 14.4, 29.13], [-6.21, 14.13, 27.34], [-7.22, 16.18, 25.55], [-8.76, 14.39, 22.16], [-6.34, 14.18, 20.65], [-7.17, 16.04, 18.6], [-12.53, 9.02, 29.13], [-10.24, 8.75, 27.34], [-11.25, 10.8, 25.55], [-12.71, 8.98, 22.1], [-10.39, 8.82, 20.42], [-11.26, 10.69, 18.33], [1.02, 3.64, 29.13], [-9.87, 12.59, 27.34], [2.3, 5.42, 25.55], [0.91, 3.57, 22.1], [-10.04, 12.59, 20.27], [2.19, 5.42, 18.3], [1.39, 7.49, 29.13], [-9.51, 16.43, 27.34], [2.67, 9.26, 25.55], [1.34, 7.37, 22.15], [-9.64, 16.37, 20.26], [2.44, 9.3, 18.51], [-2.64, 2.11, 29.13], [-0.35, 1.83, 27.34], [-1.36, 3.89, 25.55], [-2.63, 1.97, 22.19], [-0.38, 1.78, 20.26], [-1.68, 3.88, 18.66], [-2.28, 5.95, 29.13], [0.01, 5.68, 27.34], [-0.99, 7.73, 25.55], [-2.27, 5.83, 22.26], [-0.03, 5.6, 20.34], [-1.34, 7.66, 18.77]], "relaxed_positions_A": [[-6.59, 10.38, 6.71], [-8.79, 12.69, 7.69], [-8.79, 10.38, 9.19], [-6.59, 12.68, 10.03], [-8.8, 10.33, 12.57], [-6.61, 12.61, 13.41], [-6.66, 10.3, 14.79], [-4.49, 12.41, 16.07], [-6.59, 14.99, 6.71], [-8.79, 17.3, 7.69], [-8.79, 14.99, 9.19], [-10.99, 8.07, 10.03], [-8.8, 14.97, 12.53], [-11.03, 8.06, 13.37], [-6.66, 14.92, 14.74], [-8.97, 7.85, 15.95], [-2.2, 5.77, 6.71], [-4.4, 8.08, 7.69], [-4.39, 5.77, 9.19], [-2.2, 8.07, 10.03], [-4.4, 5.79, 12.59], [-2.18, 8.12, 13.41], [-2.12, 5.84, 14.78], [0.17, 8.21, 15.93], [-2.2, 10.38, 6.71], [-4.4, 12.69, 7.69], [-4.39, 10.38, 9.19], [-2.2, 12.68, 10.03], [-4.4, 10.35, 12.6], [-2.2, 12.67, 13.44], [-2.16, 10.39, 14.83], [-4.27, 3.69, 16.04], [-6.59, 5.77, 6.71], [-8.79, 8.08, 7.69], [-4.39, 14.99, 9.19], [-6.59, 8.07, 10.03], [-4.39, 14.92, 12.59], [-6.6, 8.01, 13.45], [-6.61, 5.72, 14.84], [-4.35, 8.06, 16.09], [-10.99, 10.38, 6.71], [-0.0, 3.47, 7.69], [0.0, 1.16, 9.19], [-10.99, 12.68, 10.03], [0.02, 1.18, 12.53], [-10.99, 12.69, 13.36], [-10.99, 10.35, 14.84], [-8.94, 12.7, 15.92], [2.2, 5.77, 6.71], [-0.0, 8.08, 7.69], [0.0, 5.77, 9.19], [2.19, 8.07, 10.03], [0.02, 5.81, 12.55], [2.23, 8.1, 13.35], [2.21, 5.81, 14.83], [-8.81, 17.35, 15.97], [2.2, 10.38, 6.71], [-4.4, 3.47, 7.69], [0.0, 10.38, 9.19], [-2.2, 3.46, 10.03], [-0.0, 10.44, 12.57], [-2.16, 3.54, 13.38], [2.24, 10.45, 14.72], [0.14, 3.48, 15.96], [-1.92, 9.8, 29.13], [0.37, 9.53, 27.34], [-0.64, 11.58, 25.56], [-1.97, 9.71, 22.42], [0.25, 9.41, 20.56], [-0.88, 11.48, 18.88], [-5.95, 4.42, 29.13], [-3.66, 4.15, 27.34], [-4.67, 6.2, 25.56], [-6.01, 4.37, 22.5], [-3.8, 4.04, 20.67], [-4.84, 6.12, 18.92], [-5.59, 8.26, 29.13], [-3.3, 7.99, 27.34], [-4.3, 10.04, 25.56], [-5.66, 8.25, 22.54], [-3.43, 7.93, 20.73], [-4.42, 10.06, 18.95], [-5.22, 12.1, 29.13], [-2.93, 11.83, 27.34], [-3.93, 13.88, 25.56], [-5.33, 12.16, 22.52], [-3.05, 11.82, 20.77], [-3.96, 13.95, 18.97], [-9.25, 6.72, 29.13], [-6.96, 6.45, 27.34], [-7.96, 8.5, 25.56], [-9.43, 6.81, 22.42], [-7.06, 6.46, 20.83], [-7.87, 8.51, 18.96], [-8.88, 10.57, 29.13], [-6.59, 10.29, 27.34], [-7.6, 12.35, 25.56], [-9.12, 10.63, 22.29], [-6.69, 10.33, 20.82], [-7.47, 12.26, 18.84], [-8.52, 14.41, 29.13], [-6.23, 14.14, 27.34], [-7.23, 16.19, 25.56], [-8.73, 14.39, 22.2], [-6.31, 14.18, 20.68], [-7.18, 16.05, 18.65], [-12.54, 9.03, 29.13], [-10.25, 8.76, 27.34], [-11.26, 10.81, 25.56], [-12.69, 8.97, 22.14], [-10.36, 8.79, 20.46], [-11.29, 10.7, 18.42], [1.01, 3.65, 29.13], [-9.89, 12.6, 27.34], [2.29, 5.43, 25.56], [0.92, 3.56, 22.13], [-10.0, 12.59, 20.31], [2.17, 5.42, 18.39], [1.37, 7.49, 29.13], [-9.52, 16.44, 27.34], [2.66, 9.27, 25.56], [1.34, 7.36, 22.19], [-9.62, 16.39, 20.31], [2.42, 9.27, 18.57], [-2.66, 2.11, 29.13], [-0.37, 1.84, 27.34], [-1.37, 3.89, 25.56], [-2.65, 1.97, 22.26], [-0.45, 1.77, 20.33], [-1.68, 3.88, 18.7], [-2.29, 5.96, 29.13], [0.0, 5.68, 27.34], [-1.0, 7.73, 25.56], [-2.3, 5.84, 22.33], [-0.08, 5.59, 20.4], [-1.32, 7.68, 18.8]], "largest_force_eV_per_A": 0.062}, "notes_on_the_results": {"warnings": ["ZrTe₂ has few states at its Fermi level, which its faces, strain or doping can therefore move, and it's calculated without spin–orbit coupling."]}, "run_times": ["structure search with the learned potential PET-MAD and D3 (136 atoms): 128 s on 16 vCPUs (AMD EPYC).", "r²SCAN+rVV10 relaxation of a slab in our DFT code, 2 runs (72 to 136 atoms): 43 to 278 s each on 16 vCPUs (AMD EPYC).", "r²SCAN+rVV10 single point of a slab in our DFT code (136 atoms): 5,667 s on 60 vCPUs (Intel Xeon).", "r²SCAN+rVV10 relaxation of a slab in our DFT code (64 atoms): 117 s on 16 vCPUs (AMD EPYC).", "r²SCAN+rVV10 single point of a slab in our DFT code (64 atoms): 1,042 s on 16 vCPUs (AMD EPYC).", "r²SCAN+rVV10 single point of a slab in our DFT code (72 atoms): 230 s on 16 vCPUs (AMD EPYC)."]}